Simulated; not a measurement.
{"formula": "TeI", "space_group": "P-1", "property": "refractive index and optical absorption", "method": {"name": "r²SCAN+rVV10 by independent particles, moved to HSE06's gap, without excitons, local fields, phonons or spin–orbit coupling", "program": "dft", "known_error": "In our tests on 54 crystals with direct gaps over 1.2 eV, it missed the refractive index measured below the gap by 3% on average, while Abbe numbers were about a quarter too high, and absorption near the edge was often only half the measured."}, "notes": ["Local fields would lower the index and the absorption most for light polarised perpendicular to its chains. If p, d or f levels of Te and I form a band edge, spin–orbit coupling mixes them, which can brighten a weak or forbidden transition, though not one that parity forbids, and can shrink the spread between polarisations.", "The onsets share the error of HSE06's gap. In our tests on 150 semiconductors to which it gave 1 to 4 eV, HSE06 missed the measured gap by 0.3 eV on average, and was up to about 1 eV too narrow in ionic ones.", "Coordinates of k are in the reciprocal axes of the conventional cell.", "The remaining notes are on the crystal's structure and ground state.", "A real form can lie above another if it is made at high pressure or temperature. DFT can also misrank two forms, as r²SCAN puts rutile above anatase, and hcp Co above bcc."], "caution": "Some of these results are doubtful; see the notes after them.", "values": {"refractive_index_at_long_wavelengths": 3.21, "electronic_permittivity": 10.3, "refractive_index_at_589_nm": 4.39, "refractive_index_at_589_nm_by_polarisation": {"at 34° from a": 4.18, "at 47° from c": 4.31, "at 44° from c": 4.65}, "birefringence_at_long_wavelengths": 0.126, "birefringence_at_589_nm": 0.469, "abbe_number": null, "onset_of_direct_absorption_at_1_per_μm_eV": 1.86, "onset_above_band_gap_eV": 0.43, "onset_of_direct_absorption_at_10_per_μm_eV": 2.12, "direct_absorption_at_589_nm_per_μm": 9.7, "efficiency_of_an_ideal_solar_cell_0.5_μm_thick_by_direct_absorption_percent": 19.8}, "measured": ["Measured: electronic permittivity 12 (α)."], "structure": {"cell": {"a": 8.083, "b": 8.213, "c": 9.993, "alpha": 89.74, "beta": 103.31, "gamma": 104.44}, "sites": [["Te", "2i", 0.003, 0.4851, 0.1989], ["Te", "2i", 0.0053, 0.0093, 0.1954], ["Te", "2i", 0.2641, 0.8126, 0.8122], ["Te", "2i", 0.2715, 0.3175, 0.2886], ["I", "2i", 0.2891, 0.8185, 0.5405], ["I", "2i", 0.2896, 0.3198, 0.5682], ["I", "2i", 0.2971, 0.3121, 0.9309], ["I", "2i", 0.3017, 0.8386, 0.1742]], "relaxed_in": "r²SCAN+rVV10", "starting_structure": "a measured one from the Crystallography Open Database"}, "ground_state": {"method": "r²SCAN+rVV10", "program": "dft", "energy_above_hull_meV_per_atom": 8, "magnetic_order": "none"}, "notes_on_the_results": {"notes": ["Every transition is moved up by 0.49 eV, which makes the least direct gap 1.44 eV, as in HSE06. That is also its band gap, to within 0.02 eV.", "The transition across r²SCAN+rVV10's least direct gap, at the zone-boundary point k = (0.5, 0, −0.5), is forbidden or nearly so: its Kane energy 2|p|²/m is under 0.01 eV. The first transition at that point whose mean Kane energy is 1 eV or more lies 0.46 eV higher.", "Direct absorption that is under 1 per μm, but can still matter in a thick piece, begins at the least direct gap of 1.44 eV.", "Some polarisation reaches 1 per μm at 1.81 eV, and at 1.94 eV all of them do, a spread of 0.13 eV. The first polarisation lies nearly perpendicular to the bc plane and the last at 12° from c, 76° apart.", "Up to 8 eV, the mean ε₂, smoothed by 0.1 eV, has a peak of 21 at 3.0 eV.", "Light of 589 nm lies above the direct gap, so the index there is the real part of a complex one, which we haven't tested and which can change fast with the wavelength. The mean index rises by 0.5378 from 656 to 486 nm, for an Abbe number of 6.3, which doesn't count, since the crystal absorbs at or near those wavelengths.", "Sunlight (AM1.5G) offers 31.8 mA/cm² above the band gap of 1.43 eV, of which a film 500 nm thick on a mirror, with no reflection at its front, absorbs 19.3. With only the radiative loss of a perfect absorber with that gap, a film's efficiency would be 19.8%.", "Spin–orbit coupling, which is left out, narrows the band gap by 0.05 eV, but hardly changes the least direct one.", "The remaining notes are on the crystal's structure and ground state.", "Another structure of this formula, a measured one (COD 1527659) in space group C2/m, lies 8 meV per atom below the crystal.", "At its size, the gap in r²SCAN+rVV10 is typically 20 to 40% too narrow, by our tests, and can be under half the real one."]}, "run_times": {"this_property": ["HSE06 single point with band energies (16 atoms, 18 k-points, bands at 6 k-points): 30 s on 32 vCPUs (AMD EPYC).", "r²SCAN+rVV10 single point with independent-particle optics (16 atoms, 36 k-points, 237 bands, k·p interpolation between the k-points): 71 s on 16 vCPUs (AMD EPYC).", "r²SCAN+rVV10 single point with independent-particle optics (16 atoms, 36 k-points, 1 k-point for the optics, 28 empty bands): 29 s on 16 vCPUs (AMD EPYC).", "Together these used 43 vCPU-minutes."]}}